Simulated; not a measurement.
{"formula": "MnFe5Al4", "space_group": "Pmm2", "property": "magnetic moments under pressure", "method": {"name": "r²SCAN, from cells of slightly less and more volume with the shape and atoms relaxed, at 0 K", "program": "dft", "known_error": "In our tests of r²SCAN on three strongly magnetic metals, the net moment's fall with pressure was within 12% of the measured one in two of them, but three times too small in YFe₂, and in 29 crystals whose d ln m/d ln V was 1 or more, another meta-GGA found no magnetic order in half, and typically differed by a factor of two in the rest."}, "notes": ["The remaining notes are on the crystal's structure and ground state.", "r²SCAN puts the magnetic metals Cr, Fe and Co too low in energy beside many of their compounds, so one that has been made can seem unstable, most of all where that element is among its competing phases.", "r²SCAN can give a metal moments that are too large, or that the real one lacks, and can choose the wrong order."], "caution": "Some of these results are doubtful; see the notes after them.", "values": {"log_moment_slope_with_log_volume": 0.88, "hydrostatic_bulk_modulus_GPa": 129}, "structure": {"cell": {"a": 2.622, "b": 13.083, "c": 3.736}, "sites": [["Mn", "1a", 0, 0, 0], ["Fe", "1d", 0.5, 0.5, 0.4953], ["Fe", "2h", 0.5, 0.1012, 0.4947], ["Fe", "2h", 0.5, 0.3004, 0.4968], ["Al", "2g", 0, 0.1976, 0.997], ["Al", "2g", 0, 0.3993, 0.9954]], "relaxed_in": "r²SCAN", "starting_structure": "a calculated one from the Alexandria database"}, "ground_state": {"method": "r²SCAN", "program": "dft", "energy_above_hull_meV_per_atom": 81, "magnetic_order": "antiferromagnetic"}, "notes_on_the_results": {"notes": ["With 2% less and more volume (steps of 0.02 in ln V), and the shape and atoms relaxed, in the same magnetic order, the pressure changes by +2.68 and −2.47 GPa, which is a bulk modulus of 129 GPa. Each 1% of volume changes a by 0.30%, b by 0.31% and c by 0.39%.", "The integral of the spin density's size, which is 1.75 μB per atom, changes by −1.80% when squeezed and by +1.72% when stretched, so d ln m/d ln V is 0.88.", "In this method a strain lowers the structure's energy, so it is mechanically unstable, and these results are for it with its symmetry kept.", "The remaining notes are on the crystal's structure and ground state.", "The crystal's structure is within 0.1 Å of space group Pmmm.", "The crystal's relaxation began in space group P4/mmm with 10 atoms in the primitive cell, and didn't keep that symmetry.", "Against the structure on which the magnetic orders were first compared, the lowest one's relaxation strains the crystal by up to 19.6% and shifts atoms by up to 0.09 Å."]}, "run_times": {"this_property": ["r²SCAN relaxation in a fixed cell, 8 runs (20 atoms, 360 k-points, spin-polarised): from 44 s (2 steps) to 74 s (4 steps) on 16 vCPUs, summing to 7.6 min."]}}